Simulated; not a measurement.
{"property": "adsorption energy", "adsorbate": "Ta(NMe2)5", "adsorbate_name": "pentakis(dimethylamido)tantalum", "adsorbate_formula": "C10H30N5Ta", "surface": "bare Cu(100)", "definition": "The energy of the slab with one adsorbate, less those of the relaxed clean slab and the free adsorbate, so that a negative one means binding. It has no zero-point, thermal or spin–orbit term.", "method": "Plane-wave PAW DFT, with a dipole correction and Gaussian smearing of 0.2 eV, extrapolated to none. r²SCAN+rVV10 relaxed the slabs at a cutoff of 570 eV with a shifted 2×2 mesh, and their energies are single points with a shifted 4×4 mesh. rev-vdW-DF2 and vdW-DF2 each relaxed the lowest structure and its references again, with no search of its own (so a looser form may be lower in it) and with the slab scaled to its own lattice, at 510 eV (570 for vdW-DF2). The free adsorbate is in a box, at Γ with 0.01 eV of smearing, relaxed from a conformer that the learned potential OrbMol chose. The DFT code's cutoffs are the middle of a smooth edge, and its single points have its search for lower electronic states. The slab's runs have no spin.", "slab": "The slab was cut from the bulk crystal, with 4 atomic layers. The lowest 2 are held at the bulk's places. Its cell has 64 Cu, and one adsorbate on one side, which is 0.99 per nm².", "search": "The learned potential PET-MAD with D3 and another learned potential proposed poses from 240 starts and 48 further moves. DFT took a few steps in 10 trials, and went on to relax 5. The search was for the whole molecule, and didn't look for its reactions, whose products may lie much lower. Starts were put in contact, so a barrier may lie between the gas and a structure here.", "known_errors": "Against 16 measured energies of NH₃ and small organic molecules on Cu, Ag, Au and Pt, r²SCAN+rVV10 failed our check. It missed them by 0.22 eV on average (31% of their mean), always binding too strongly, and changes between like cases by 0.22 eV (42%). The other methods' errors in the energies were 11% in rev-vdW-DF2, 34% in vdW-DF2 and 55% in RPBE (4 cases). None of those adsorbates had Ta. Against the RPA on its own structures, on Cu, Ru, Mo and TiN, r²SCAN+rVV10 bound molecules more strongly by 0.42 eV on average (44%, in 38 cases), and atoms and radicals by 0.45 eV (12%, in 17). rev-vdW-DF2 did so by 21% and 13%. In 70 random cases, two searches that were at least as thorough as this one differed by over 0.05 eV in five (by up to 1.2 eV, or about 50%), and in a sixth only one of them found a minimum with the molecule whole. So a lower structure is missed in a few per cent or more. In 25 cases, 1.3 to 2 times the area moved the energy by 0.02 eV on average (1%), and 0.19 at most. On ten metallic faces two more held layers moved CO's and O's energies by 0.06 eV on average (2%), and by 0.13 at most.", "adsorption_energy_eV": {"r²SCAN+rVV10": -1.36, "rev-vdW-DF2": -1.04, "vdW-DF2": -0.9}, "agreement": "The 3 functionals agree on the sign. They span 0.46 eV, or 34% of r²SCAN+rVV10's value.", "log10_of_the_desorption_rate_per_s": {"about": "Only an estimate, which takes the binding energy for the barrier. Its prefactor of 1e16 per second is assumed, and could be off by two or three powers of ten. Each 0.1 eV of error in the energy is about another, and r²SCAN+rVV10 mostly binds too strongly, so the true rate is probably higher, and may lie outside the range. A reaction may come first.", "150 °C": {"r²SCAN+rVV10": 0, "range_over_the_functionals": [0, 5]}, "300 °C": {"r²SCAN+rVV10": 4, "range_over_the_functionals": [4, 8]}}, "in_r²SCAN+rVV10": {"geometry": {"about": "A bond here is a distance within 0.4 Å of the sum of two covalent radii, or 0.3 Å with H, and a partial one within about 0.7 Å.", "binding": "Its H is near enough to the surface's Cu for a long or partial bond.", "bonds_to_the_surface": {"adsorbate H (which had bonds to 1 C) to surface Cu": {"ang": [2.09], "bond_index_ICOBI": [0.03]}}, "height_of_its_lowest_C_over_the_outermost_Cu_ang": 3.04, "its_most_changed_bonds_free_and_adsorbed_ang": {"Ta–N": [[2.026, 2.05], [2.027, 2.05], [1.985, 1.968], [2.042, 2.047]], "C–H": [[1.102, 1.12], [1.102, 1.12], [1.101, 1.112], [1.101, 1.112]]}, "largest_move_in_the_slab_but_for_H_ang": {"Cu": 0.02}, "shortest_distance_to_its_periodic_images_ang": 2.43}, "parts_of_the_energy_eV": {"straining_the_slab": 0.01, "straining_the_adsorbate": 0.11, "between_its_periodic_images_without_the_slab": -0.12, "joining_the_two_in_those_shapes": -1.36}, "rVV10's_term_within_the_whole_eV": -0.92, "bader_charges_e": {"net_on_the_adsorbate's_atoms": -0.03, "at_its_closest_bonds_before_and_after": {"adsorbate H (which had bonds to 1 C)": [-0.03, -0.05], "surface Cu": [-0.02, 0.02]}}, "dipole_of_the_free_adsorbate_debye": 0.68, "work_function_clean_and_covered_eV": [4.66, 3.42], "d_band_centre_of_the_clean_site_from_the_fermi_level_eV": {"Cu": -2.5}, "structure": {"about": "In Å, from the slab's nearest atom, with z along the outward normal.", "cell_ang": [[10.07, 0.0, 0.0], [0.0, 10.07, 0.0], [0.0, 0.0, 29.0]], "adsorbate": ["Ta 1.25 2.55 4.45", "C 0.55 5.57 4.03", "N 1.50 4.48 3.81", "C 2.59 5.00 3.02", "H 0.20 5.99 3.07", "H -0.31 5.24 4.60", "H 1.05 6.39 4.57", "H 3.33 4.24 2.80", "H 3.08 5.85 3.51", "H 2.21 5.41 2.05", "C -1.73 2.17 5.01", "N -0.76 2.84 4.16", "C -1.43 3.45 3.04", "H -2.46 2.89 5.40", "H -1.23 1.69 5.86", "H -2.29 1.41 4.46", "H -0.72 3.95 2.38", "H -2.19 4.18 3.36", "H -1.97 2.70 2.42", "C 3.93 1.67 3.04", "N 3.26 2.27 4.16", "C 4.22 2.94 5.02", "H 3.22 1.16 2.38", "H 4.69 0.94 3.35", "H 4.47 2.42 2.43", "H 4.96 2.21 5.40", "H 3.73 3.41 5.87", "H 4.79 3.71 4.47", "C 0.84 3.67 7.23", "N 1.25 2.54 6.42", "C 1.64 1.40 7.22", "H 0.56 4.51 6.61", "H 1.66 3.99 7.89", "H -0.02 3.41 7.87", "H 0.82 1.06 7.86", "H 1.94 0.56 6.58", "H 2.50 1.65 7.86", "C 1.95 -0.46 4.01", "N 1.00 0.62 3.80", "C -0.10 0.11 3.02", "H 2.81 -0.13 4.58", "H 1.46 -1.29 4.55", "H 2.30 -0.88 3.05", "H 0.28 -0.30 2.05", "H -0.59 -0.75 3.52", "H -0.84 0.87 2.80"], "nearest_atoms_of_the_slab": ["Cu 0.00 0.00 0.00", "Cu 2.51 5.04 0.00", "Cu 5.03 2.52 -0.01", "Cu -2.52 2.52 -0.01", "Cu -0.01 5.04 -0.03", "Cu 2.52 0.00 -0.03", "Cu 2.50 2.51 -0.03", "Cu 0.01 2.53 -0.03", "Cu 2.51 7.56 -0.02", "Cu -0.01 -2.52 -0.02", "Cu -2.53 5.05 -0.03", "Cu 5.04 -0.01 -0.02", "Cu 5.04 5.04 -0.02", "Cu -2.53 0.00 -0.02"]}}, "as_the_other_functionals_relaxed_it": {"rev-vdW-DF2": {"lattice_longer_by_percent": 1.3, "distance_from_its_H_to_Cu_ang": 2.18}, "vdW-DF2": {"lattice_longer_by_percent": 5.4, "binding": "No atom of it is within bonding distance of the surface, and it has no ordinary hydrogen bond.", "distance_from_its_H_to_Cu_ang": 2.45}}, "orbital_levels_from_the_vacuum_eV": {"about": "An empty level within 1.2 eV of the vacuum is left out.", "r²SCAN+rVV10": {"free_adsorbate": {"highest_filled": -4.47}}}, "runs_below": "They are those on the slab with its adsorbate, and any that ran out of memory. The references' had like inputs, and are left out with their warnings. The first steps were stopped after six on purpose, which the DFT code can call a failure.", "run_times": ["run in the DFT code that needed more memory: 96 s on 8 vCPUs (AMD EPYC).", "relaxations with a learned potential, and not DFT (110 atoms): 67 s on one shared H100.", "search for poses with the learned potential PET-MAD-S 1.6.0 and D3 (110 atoms): 1,723 s on 16 vCPUs (AMD EPYC).", "r²SCAN+rVV10 first steps from several poses in the DFT code, 3 runs (110 atoms): 426 to 2,091 s each on 8 vCPUs (AMD EPYC, Intel Xeon).", "r²SCAN+rVV10 relaxation, 5 runs (110 atoms): 603 to 2,525 s each on 8 vCPUs (AMD EPYC, Intel Xeon).", "r²SCAN+rVV10 single point, 2 runs (110 atoms): 441 to 2,694 s each on 16 vCPUs (AMD EPYC, Intel Xeon).", "rev-vdW-DF2 relaxation (110 atoms): 893 s on 8 vCPUs (Intel Xeon).", "rev-vdW-DF2 single point (110 atoms): 120 s on 16 vCPUs (AMD EPYC).", "vdW-DF2 relaxation (110 atoms): 952 s on 8 vCPUs (Intel Xeon).", "vdW-DF2 single point (110 atoms): 218 s on 16 vCPUs (AMD EPYC)."]}